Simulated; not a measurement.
{"title": "On fluorinated α-Al₂O₃(0001), with 15.3 F per nm², one Al atom takes 2 OiPr in exchange for the surface's halide", "sort": "ligand exchange", "process": "A model of a step in thermal atomic layer etching. Materials and reagents are varied systematically, so this pair needn't be a known or workable etch.", "surface": "fluorinated α-Al₂O₃(0001), with 15.3 F per nm². The reacting atom is one of the top Al atoms, chosen for its bonds to F. It starts with 3 O and 3 F as neighbours, of which no F is terminal.", "notation": "Each energy is that of its equation's right side less the left, so it's negative where energy is released. What isn't in square brackets is a gas. OiPr is isopropoxide.", "series": [{"series": "On fluorides and fluorinated surfaces, a metal atom takes 2 OiPr in exchange for the surface's halide", "what_changes": "the surface", "here": "fluorinated α-Al₂O₃(0001), with 15.3 F per nm²"}, {"series": "On fluorinated α-Al₂O₃(0001), with 15.3 F per nm², one Al atom takes 2 of an anionic ligand in exchange for the surface's halide", "what_changes": "the ligand", "here": "OiPr"}, {"series": "On fluorinated α-Al₂O₃(0001), with 15.3 F per nm², one Al atom takes one OiPr after another", "what_changes": "their number", "here": 2}], "method": {"slab": "The slab was cut from the bulk crystal, with 4 Al–O₃–Al layers, of which the lowest is held. Each outer Al and its three O were replaced by three F. Its back has the same ending, which is held too. For this record DFT relaxed all but the 28 held atoms of the slab's 126 (Al₄₂O₄₂F₄₂), in a periodic cell of 12.58 by 12.58 Å at 120° (1.37 nm²) that is 25 Å high.", "dft": "Plane-wave PAW DFT in our DFT code, with a cutoff of 570 eV (around which the plane waves fade out), the Γ point alone, Gaussian smearing of 0.02 eV and a dipole correction. Each gas is one molecule in a box, at the same cutoff. Structures were converged on r²SCAN+rVV10's own forces, to 0.03 eV/Å unless a doubt says otherwise, by our optimiser, in which a learned potential only chooses the next point. Each energy is then a single point with a search for lower electronic states, magnetic ones included. The values in HSE06-D3(BJ), rev-vdW-DF2, RPBE and ωB97M-V are such single points on r²SCAN+rVV10's structures, and not those methods' own minima or saddles. RPBE has no dispersion term, so can put a state that dispersion binds, as it does a large adsorbed molecule, far too high.", "search": "Each changed surface was searched with the potential PET-MAD-S 1.6, learned from r²SCAN without spin, with D3(BJ) added, in 144 to 480 relaxations from random starts, short hot dynamics, ligands placed anew and hops of anions. Only forms in which every ligand is whole and bonded to the reacting atom, and no other metal atom has moved by over 1.6 Å, were counted. Those counts include a deeper search, from new starts and with more moves of anions, for the surface with 2 OiPr on its Al atom and 2 F fewer and the surface without its Al atom and 3 F. The vacancy was also searched without the limit on moves, which gained 0.1 eV at most. Molecules' shapes and spins were searched with the learned potential OrbMol-v2. DFT relaxed the lowest one or few of each, and its own lowest is given. A lower form may exist."}, "known_errors": ["This sort missed our check against the temperatures at which chlorosilanes and TiCl₄ begin to etch fluoride powders, which tests only an order. Over 17 cases, the energy of an atom's whole removal from one flat face in r²SCAN+rVV10 put 28 of 38 like pairs (74%) in the measured order, where the mark was 75% and chance gives 50%. Those cases rest on seven slabs, and no other ligand or sort of surface was tested.", "A search with twice the effort and another seed led DFT to a form of one of the changed surfaces over 0.1 eV lower in 11 of 46 repeated cases (by up to 1.33 eV). Those repeats were made without any deeper search. On halides, slabs with 1.5 to 2.1 times the atoms changed 12 cases' energies by 0.076 eV on average (2.1% of their mean size), and by at most 0.22. VASP, on the same structures and where it found the same total moments, changed 26 cases' energies by 0.035 eV on average (1.3% of their mean size), and by at most 0.18. A finer k-mesh changed 24 cases' energies by 0.007 eV on average (0.2% of their mean size), and by at most 0.08.", "With two or more ligands on the atom, one search alone can miss a far lower form. ", "Molecules and crystals passed our check of the changes between like cases, against measured or tabulated enthalpies, which include the vibrations that these energies lack. r²SCAN+rVV10's mean errors, with their shares of the enthalpies' mean size, were 0.17 eV (5%) for 19 sublimations of halides, 0.10 eV (9%) for 13 gaseous dimers and adducts, 0.31 eV (33%) for 9 gas reactions that each exchange two to four F for Cl (half of it from InF₃ alone) and 0.33 eV (35%) for 4 reactions that form gaseous acetylacetonates. In the first two groups its values mostly lie above the enthalpies. On r²SCAN+rVV10's structures the four shares were 4, 8, 50 and 52% in HSE06-D3(BJ); 11, 10, 39 and 46% in rev-vdW-DF2; 43, 42, 41 and 53% in RPBE; 4, 5, 35 and 24% in ωB97M-V.", "Energies are electronic ones, extrapolated to no smearing, with no zero-point, thermal or entropy terms and no spin–orbit coupling. They hold for this slab and coverage, and the slab's size wasn't varied for this case.", "These are differences between minima. No barrier was calculated, nor any decomposition of the ligands, and each gas is the one written molecule, though some would condense or form larger ones."], "doubts": ["Its metal atoms are sixfold, under a closed layer of bridging F, so it's probably far less reactive than a rough fluorinated surface."], "values": [{"quantity": "energy to take up the last ligand from its acid", "definition": "[the surface with 1 OiPr on its Al atom and 1 F fewer] + iPrOH → [the surface with 2 OiPr on its Al atom and 2 F fewer] + HF", "eV": {"r²SCAN+rVV10": 0.97, "HSE06-D3(BJ)": 0.87, "rev-vdW-DF2": 0.95, "RPBE": 1.82, "ωB97M-V": 0.83}, "agreement": "The 4 methods with dispersion agree on the sign, and span 0.14 eV, or 14% of r²SCAN+rVV10's value. RPBE, without dispersion, has the same sign as r²SCAN+rVV10."}, {"quantity": "energy for the atom to leave with its ligands", "definition": "[the surface with 2 OiPr on its Al atom and 2 F fewer] → [the surface without its Al atom and 3 F] + AlF(OiPr)₂", "eV": {"r²SCAN+rVV10": 4.58, "HSE06-D3(BJ)": 4.48, "rev-vdW-DF2": 3.72, "RPBE": 0.83, "ωB97M-V": 4.6}, "agreement": "The 4 methods with dispersion agree on the sign, and span 0.88 eV, or 19% of r²SCAN+rVV10's value. RPBE, without dispersion, has the same sign as r²SCAN+rVV10."}, {"quantity": "energy for the atom to leave as its plain halide", "definition": "[the starting surface] → [the surface without its Al atom and 3 F] + AlF₃", "eV": {"r²SCAN+rVV10": 4.86, "HSE06-D3(BJ)": 4.6, "rev-vdW-DF2": 4.01, "RPBE": 2.45, "ωB97M-V": 4.67}, "agreement": "The 4 methods with dispersion agree on the sign, and span 0.85 eV, or 17% of r²SCAN+rVV10's value. RPBE, without dispersion, has the same sign as r²SCAN+rVV10."}, {"quantity": "energy of the whole removal from this site", "definition": "[the starting surface] + 2 iPrOH → [the surface without its Al atom and 3 F] + AlF(OiPr)₂ + 2 HF", "eV": {"r²SCAN+rVV10": 5.81, "HSE06-D3(BJ)": 5.49, "rev-vdW-DF2": 4.93, "RPBE": 3.58, "ωB97M-V": 5.58}, "agreement": "The 4 methods with dispersion agree on the sign, and span 0.88 eV, or 15% of r²SCAN+rVV10's value. RPBE, without dispersion, has the same sign as r²SCAN+rVV10."}], "notes": ["In the search for the surface with 2 OiPr on its Al atom and 2 F fewer, the learned potential met a form 0.55 eV below its own lowest, in which a ligand was no longer bonded to the reacting atom, and which DFT didn't calculate. That form was passed over, so the state may be metastable."], "states": {"about": "All of these are r²SCAN+rVV10's, unless a key names another method. An atom's number is its place in the cell, and a bonded neighbour is any atom within about 1.3 times the sum of the covalent radii. A slab's gap and edges are those of the whole thin slab at its k-points, surface states and underside included, so they aren't the material's own. Where a molecule has no bound empty level, its LUMO is a state of its box. The dipole is the whole cell's, and is positive where its positive end is on top. Numbers differ from state to state. Positions are those of the reacting atom, its ligands and their bonded neighbours, or of the atoms around a vacancy, with the vacuum along +z.", "each": [{"state": "the starting surface", "formula": "Al₄₂O₄₂F₄₂", "bonded_neighbours_Å": {"Al104": "F113 1.76, F116 1.76, F120 1.76, O79 1.92, O74 1.92, O73 1.92"}, "bonds_that_tie_it_to_the_surface_Å": {"Al104": [1.76, 1.76, 1.76, 1.92, 1.92, 1.92]}, "bader_charges_e": {"Al104": 2.62}, "gap_eV": {"r²SCAN+rVV10": 7.71, "HSE06-D3(BJ)": 8.7}, "band_edges_from_the_vacuum_eV": {"r²SCAN+rVV10": {"highest_filled": -9.32, "lowest_empty": -1.61}, "HSE06-D3(BJ)": {"highest_filled": -10.19, "lowest_empty": -1.5}}, "dipole_e_Å": -0.04, "positions_Å": "O73 1.11 0.96 10.24; O74 0.28 -1.44 10.24; O79 -1.39 0.48 10.24; Al104 0.00 0.00 11.48; F113 1.52 -0.31 12.31; F116 -1.03 -1.15 12.31; F120 -0.49 1.47 12.31"}, {"state": "the surface with 1 OiPr on its Al atom and 1 F fewer", "formula": "Al₄₂C₃H₇O₄₃F₄₁", "other_starts_relaxed_by_dft_lie_higher_by_eV": [0.09, 0.17], "bonded_neighbours_Å": {"Al104": "F113 1.77, F119 1.77, O126 1.79, O74 1.93, O79 1.94, O73 1.96"}, "bonds_that_tie_it_to_the_surface_Å": {"Al104": [1.77, 1.77, 1.93, 1.94, 1.96]}, "ligands'_bonds_to_metal_atoms_Å": ["OiPr: O126–Al96 1.87, O126–Al104 1.79"], "rise_from_its_starting_place_Å": 0.05, "bader_charges_e": {"Al104": 2.61, "O126": -1.44, "sum over the ligands": -0.81}, "gap_eV": {"r²SCAN+rVV10": 6.68, "HSE06-D3(BJ)": 7.64}, "dipole_e_Å": 0.34}, {"state": "the surface with 2 OiPr on its Al atom and 2 F fewer", "formula": "Al₄₂C₆H₁₄O₄₄F₄₀", "other_starts_relaxed_by_dft_lie_higher_by_eV": [0.08, 0.19], "bonded_neighbours_Å": {"Al104": "F113 1.78, O136 1.80, O125 1.81, O79 1.94, O74 1.99, O73 2.01"}, "bonds_that_tie_it_to_the_surface_Å": {"Al104": [1.78, 1.94, 1.99, 2.01]}, "ligands'_bonds_to_metal_atoms_Å": ["OiPr: O125–Al92 1.89, O125–Al104 1.81", "OiPr: O136–Al96 1.85, O136–Al104 1.80"], "rise_from_its_starting_place_Å": 0.15, "bader_charges_e": {"Al104": 2.6, "O125": -1.44, "O136": -1.44, "sum over the ligands": -1.64}, "gap_eV": {"r²SCAN+rVV10": 6.58, "HSE06-D3(BJ)": 7.51}, "band_edges_from_the_vacuum_eV": {"r²SCAN+rVV10": {"highest_filled": -7.33, "lowest_empty": -0.75}, "HSE06-D3(BJ)": {"highest_filled": -8.17, "lowest_empty": -0.66}}, "dipole_e_Å": 0.63, "positions_Å": "O73 1.10 0.97 10.27; O74 0.27 -1.44 10.28; O79 -1.38 0.49 10.32; Al92 -1.77 2.08 11.25; Al96 -0.88 -2.60 11.22; Al104 -0.03 0.00 11.63; F113 1.57 -0.33 12.32; O125 -0.51 1.50 12.53; C126 -0.31 2.08 13.89; C127 0.83 1.45 14.68; C128 -1.59 2.09 14.72; H129 -0.03 3.10 13.70; H130 0.57 0.51 15.15; H131 1.07 2.16 15.48; H132 1.73 1.31 14.09; H133 -1.97 1.09 14.94; H134 -2.38 2.67 14.27; H135 -1.33 2.56 15.68; O136 -1.00 -1.25 12.49; C137 -1.06 -1.26 13.96; C138 -2.44 -1.51 14.52; C139 -0.03 -2.16 14.63; H140 -0.80 -0.24 14.21; H141 -2.38 -1.37 15.60; H142 -2.79 -2.53 14.34; H143 -3.17 -0.81 14.12; H144 -0.28 -3.21 14.53; H145 -0.03 -1.90 15.69; H146 0.98 -1.99 14.24"}, {"state": "iPrOH", "formula": "C₃H₈O", "bonded_neighbours_Å": {"H1": "O2 0.96"}, "bader_charges_e": {"H1": 0.55, "O2": -1.11}}, {"state": "HF", "formula": "HF", "bonded_neighbours_Å": {"H1": "F2 0.92"}, "bader_charges_e": {"H1": 0.72, "F2": -0.72}}, {"state": "the surface without its Al atom and 3 F", "formula": "Al₄₁O₄₂F₃₉", "bonded_neighbours_Å": {"O74": "Al96 1.75, Al70 1.79, Al62 1.88", "O79": "Al92 1.75, Al69 1.79, Al62 1.88", "O73": "Al95 1.75, Al67 1.79, Al62 1.88", "Al96": "O74 1.75, O78 1.82, O83 1.86, F112 1.85, F118 1.86", "Al92": "O79 1.75, O76 1.82, O82 1.86, F106 1.85, F116 1.86", "Al95": "O73 1.75, O81 1.82, O88 1.86, F115 1.85, F111 1.86", "F116": "Al103 1.78, Al92 1.86", "F111": "Al99 1.78, Al95 1.86"}, "gap_eV": {"r²SCAN+rVV10": 6.72, "HSE06-D3(BJ)": 7.78}, "dipole_e_Å": 0.28, "positions_Å": "O73 7.45 11.89 10.23; O74 6.58 9.39 10.23; O79 4.84 11.39 10.23; Al92 4.46 12.93 10.98; Al95 8.96 11.46 10.98; Al96 5.44 8.29 10.98; F111 8.82 12.80 12.26; F116 3.37 12.13 12.26"}, {"state": "AlF(OiPr)₂", "formula": "AlC₆H₁₄O₂F", "bonded_neighbours_Å": {"Al1": "F2 1.64, O3 1.67, O14 1.68"}, "bader_charges_e": {"Al1": 2.56, "F2": -0.88, "O3": -1.43, "O14": -1.44}, "homo_lumo_gap_eV": {"r²SCAN+rVV10": 5.9, "HSE06-D3(BJ)": 6.69}, "positions_Å": "Al1 7.58 9.32 10.10; F2 6.39 8.90 11.15; O3 7.27 10.59 9.06; C4 8.05 11.21 8.04; C5 8.35 10.22 6.93; C6 9.31 11.81 8.62; H7 7.42 12.02 7.63; H8 8.98 9.41 7.31; H9 7.42 9.79 6.54; H10 8.88 10.70 6.11; H11 9.95 11.02 9.03; H12 9.88 12.35 7.86; H13 9.07 12.51 9.43; O14 9.03 8.48 10.06; C15 9.62 7.43 10.83; C16 9.47 7.70 12.31; C17 11.07 7.31 10.41; H18 9.10 6.49 10.58; H19 8.42 7.79 12.59; H20 9.98 8.64 12.57; H21 9.91 6.90 12.90; H22 11.61 8.23 10.65; H23 11.15 7.14 9.34; H24 11.55 6.48 10.93"}, {"state": "AlF₃", "formula": "AlF₃", "bonded_neighbours_Å": {"Al1": "F4 1.63, F3 1.63, F2 1.63"}, "bader_charges_e": {"Al1": 2.6, "F4": -0.87}}]}, "run_times": ["r²SCAN+rVV10 relaxation in our DFT code, with the learned potential PET-MAD choosing the steps, 9 runs (122 to 146 atoms): 31 to 140 s each on 16 vCPUs (AMD EPYC, Intel Xeon).", "r²SCAN+rVV10 single point in our DFT code, with a search for lower electronic states, 9 runs (122 to 146 atoms): 44 to 143 s each on 16 vCPUs (AMD EPYC, Intel Xeon).", "search for low forms with the learned potential PET-MAD and D3(BJ), 7 runs (122 to 146 atoms): 1,740 to 4,270 s each on 16 vCPUs (AMD EPYC, Intel Xeon).", "search for low forms with the learned potential PET-MAD and D3(BJ) (126 atoms): 1,660 s on 32 vCPUs (Intel Xeon).", "rev-vdW-DF2 single point in our DFT code, with a search for lower electronic states, 5 runs (122 to 146 atoms): 33 to 85 s each on 16 vCPUs (AMD EPYC, Intel Xeon).", "RPBE single point in our DFT code, with a search for lower electronic states, 5 runs (122 to 146 atoms): 27 to 36 s each on 16 vCPUs (AMD EPYC).", "HSE06-D3(BJ) single point in our DFT code, with a search for lower electronic states, 3 runs (122 to 126 atoms): 11 to 13 s each on one H200.", "ωB97M-V single point in our DFT code, with a search for lower electronic states, 3 runs (122 to 126 atoms): 25 to 26 s each on one H200.", "HSE06-D3(BJ) single point in our DFT code, with a search for lower electronic states, 2 runs (136 to 146 atoms): 15 s each on one H100.", "ωB97M-V single point in our DFT code, with a search for lower electronic states, 2 runs (136 to 146 atoms): 26 s each on one H100.", "search for a molecule's low forms with the learned potential OrbMol-v2, 4 runs (2 to 24 atoms): 16 to 102 s each on 8 vCPUs (AMD EPYC).", "r²SCAN+rVV10 relaxation of a molecule in our DFT code, with the learned potential OrbMol-v2 choosing the steps, 4 runs (2 to 24 atoms): 12 to 46 s each on 16 vCPUs (AMD EPYC).", "r²SCAN+rVV10 single point of a molecule in our DFT code, with a search for lower electronic states, 3 runs (2 to 12 atoms): 29 to 40 s each on 8 vCPUs (AMD EPYC).", "rev-vdW-DF2 single point of a molecule in our DFT code, with a search for lower electronic states, 3 runs (2 to 12 atoms): 18 to 24 s each on 8 vCPUs (AMD EPYC).", "RPBE single point of a molecule in our DFT code, with a search for lower electronic states, 3 runs (2 to 12 atoms): 9 to 14 s each on 8 vCPUs (AMD EPYC).", "HSE06-D3(BJ) single point of a molecule in our DFT code, with a search for lower electronic states, 3 runs (2 to 12 atoms): 19 to 32 s each on 8 vCPUs (AMD EPYC).", "a run of our DFT code that needed more memory (12 atoms): 41 s on 8 vCPUs (AMD EPYC).", "ωB97M-V single point of a molecule in our DFT code, with a search for lower electronic states (12 atoms): 16 s on one H200.", "ωB97M-V single point of a molecule in our DFT code, with a search for lower electronic states, 2 runs (2 to 4 atoms): 63 to 66 s each on 8 vCPUs (AMD EPYC).", "r²SCAN+rVV10 single point of a molecule in our DFT code, with a search for lower electronic states (24 atoms): 78 s on 16 vCPUs (Intel Xeon).", "rev-vdW-DF2 single point of a molecule in our DFT code, with a search for lower electronic states (24 atoms): 41 s on 16 vCPUs (AMD EPYC).", "RPBE single point of a molecule in our DFT code, with a search for lower electronic states (24 atoms): 22 s on 16 vCPUs (Intel Xeon).", "HSE06-D3(BJ) single point of a molecule in our DFT code, with a search for lower electronic states (24 atoms): 72 s on 16 vCPUs (AMD EPYC).", "ωB97M-V single point of a molecule in our DFT code, with a search for lower electronic states (24 atoms): 175 s on 16 vCPUs (AMD EPYC)."]}